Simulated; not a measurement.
{"property": "formation energy and charge levels of a defect in a 2D semiconductor or insulator", "host": "monolayer PtSe₂ (1T)", "formula": "PtSe2", "defect": "the atoms of N₂ on a site of Se", "symbol": "N₂_Se", "series": ["Groups on a site of Se, in monolayer PtSe₂, with what is put in changing", "Monolayers with N₂ on the site of an anion, with the host changing"], "method": "Plane-wave PAW DFT in our DFT code, on a free-standing monolayer that repeats only in its plane, with no symmetry and no vibrations. r²SCAN+rVV10 made 77 rough relaxations in a cell of 36 sites at one k-point, from different sites, remade bonds, random moves and net spins, and from the lowest neutral shapes among 120 relaxations in a learned potential. The search had no starts from the learned potential PET-MAD. In 3,051 other cases its starts gave a neutral form over 0.1 eV (4% of a typical gap) below the other first starts' in 1.0%, and such a form of another defect in 2.4%. That test covered only neutral states. r²SCAN+rVV10 relaxed the lowest few at each charge in the main cell of 75 sites at Γ, and HSE06, which has no dispersion here, relaxed the lowest few of those, and each charge's shape at the next. r²SCAN+rVV10 also tried HSE06's lowest. rev-vdW-DF2 relaxed only r²SCAN+rVV10's lowest, or failing that HSE06's. Each of these three functionals has its own lattice, which is held. Forces were brought under 0.025 eV/Å. The charges from −2 to +2 were tried. The screened hybrid is a single point on HSE06's structure. It is r²SCAN with a share of exact exchange that follows the sheet's calculated screening, from 6% at short range to 100% at long range. Spin–orbit coupling is only in the values that name it, which are single points with any moment along the normal. Each listed charge's lowest state in the main cell was tested by our DFT code's search for lower electronic states. A charged cell is corrected to a lone defect by our own form of the dielectric-slab correction (after Komsa and others, Phys. Rev. X 4, 031044), with r²SCAN+rVV10's static polarisabilities and the far atoms' potentials.", "lab_check_and_known_error": "This kind missed its lab check for levels, sites and ionisation energies, and passed it for the type of doping. The levels were measured by tunnelling in Mo and W dichalcogenides on substrates, while these sheets are free, and are themselves uncertain by 0.1 to 0.35 eV. With spin–orbit shifts added, HSE06's one-electron levels missed 21 measured depths by 0.30 eV on average (14% of the gap, against a mark of 10%), mostly by being shallower, and ordered 87% of clearly different pairs rightly. Its charge transition levels missed 12 by 0.29 eV (15%), the screened hybrid's by 0.27 (14%), and both ordered only 55% rightly. HSE06 had the measured type of doping in 24 of 26 cases, and the site, shape or spin in 10 of 14, some of them measured on thicker crystals, and two hosts' ionisation energies missed by 3% on average. Before doubtful measurements were set aside those were 25 of 29, 10 of 15 and, for three hosts, 6%. No formation energy was checked against a measurement. In r²SCAN+rVV10, and mostly in Mo and W dichalcogenides, a cell about twice as large moved formation energies and levels by 0.02 eV on average (under 1% of the mean energy or gap), though a shallow carrier's can move by 0.2. In that functional VASP repeated 49 formation energies to 0.02 eV on average (0.7% of their mean size), and 99 levels to under 0.01 eV (0.3% of the gap). In 59 cases from across this kind, a search with three times the starts found an HSE06 state that was over 0.1 eV lower (4% of a typical gap) at 10 of 195 charges, by up to 0.85 eV, though at none in a Mo or W dichalcogenide.", "definitions": "A defect counts as named while its guests stay near their sites and no other atom leaves its own by most of a bond. Other defects of the same atoms, such as swaps, weren't searched in full. Charge transition levels are thermodynamic, between the lowest shapes and spins found at each charge, and include the weakly screened energy of charging a sheet in vacuum. Of the band gaps, only the screened hybrid's and G₀W₀'s have that energy too, so a level just beyond another method's edge (a negative depth) can be inside a free sheet's gap. The screened hybrid's depths can be a few tenths of an eV too large, as its gap is mostly wider than G₀W₀'s and lacks spin–orbit coupling. A substrate or a dielectric would narrow the gap, and make donors and acceptors shallower. A carrier spreads over the cell if its mean weight on the outer half of the atoms is over 60% of that on all. A charge that is only such a carrier isn't counted, and a method that doesn't hold a charge has no value for its levels. A defect that is positive at mid-gap acts as a donor, and one that is negative as an acceptor, while a neutral one may still be a deep trap. There two charges are given where a level lies within 0.1 eV, and a neutral defect's spread carrier counts as given up. The screening length is 2π times the in-plane polarisability. One-electron levels are Kohn–Sham eigenvalues above that method's valence band, aligned by the far atoms with no charge correction. They're among the ten bands on either side of the last filled one, less those that spread over the cell. Without spin or spin–orbit coupling each holds two electrons. HSE06's solid reservoirs have r²SCAN+rVV10's cells, which are scaled to its own minimum unless they hold layers, chains or molecules. In a limit that is rich in one of the host's elements, the monolayer sets the other's, and no further compound is considered. A method in which the monolayer is unstable against its elements has no such limits. Heights count from the bent sheet, and nearest atoms are in Å from the defect's middle, with z along the normal. Moments are Hirshfeld's. A small v is a vacancy.", "notes": ["HSE06 suits metals poorly, so its formation energies that rest on metallic Pt are less sure, though the levels don't rest on that. In HSE06, r²SCAN+rVV10 and rev-vdW-DF2 that metal has a cohesion of about 4.9, 6.1 and 5.9 eV an atom.", "In HSE06 and r²SCAN+rVV10 neutral N₂_Se is metastable, since the same atoms are lower as another defect, which is described at the end. No barrier between them was calculated, and no other neutral value is of that form.", "N₂_Se(0) has another spin within 0.05 eV in HSE06, so its spin is undecided.", "At the charge +2 the atoms ended in HSE06 as another defect than when neutral, or didn't settle, so the levels and the stable charges leave it out.", "In HSE06 the level to the charge -2 lies well inside the conduction band, and isn't listed."], "host_values": {"lattice_constants_Å": {"HSE06": [3.692], "r²SCAN+rVV10": [3.684], "rev-vdW-DF2": [3.719]}, "bonds_in_HSE06_Å": {"Pt–Se": [2.5]}, "band_gap_eV": {"HSE06": 1.98, "screened hybrid": 2.47, "r²SCAN+rVV10": 1.57, "rev-vdW-DF2": 1.3, "r²SCAN+rVV10 with spin–orbit coupling": 1.4, "G₀W₀ from r²SCAN, on HSE06's structure": 2.35}, "valence_band_from_the_vacuum_eV": {"HSE06": -6.13, "screened hybrid": -6.44, "r²SCAN+rVV10": -5.95, "rev-vdW-DF2": -5.86, "r²SCAN+rVV10 with spin–orbit coupling": -5.75}, "static_screening_length_in_r²SCAN+rVV10_Å": 45.9, "formation_energy_eV_per_formula_unit": {"HSE06": -1.55, "r²SCAN+rVV10": -1.06, "rev-vdW-DF2": -0.88}}, "formation_energy_when_neutral_eV": {"caution": "Some of these results are doubtful; see the notes after them.", "from N₂ gas and solid Se (P3_121)": {"HSE06": 3.18, "r²SCAN+rVV10": 2.72, "rev-vdW-DF2": 2.61}, "on the two limits": "They are lower bounds, since a guest's own compounds with the host's elements may form first, which can raise them by several eV.", "Pt-rich, with N from N₂ gas": {"HSE06": 2.4, "r²SCAN+rVV10": 2.19, "rev-vdW-DF2": 2.17}, "Se-rich, with N from N₂ gas": {"HSE06": 3.18, "r²SCAN+rVV10": 2.72, "rev-vdW-DF2": 2.61}, "notes_on_the_results": {"caution": ["The defect overlaps its images, so this value depends on the cell's size. In r²SCAN+rVV10 it moves by +0.14 eV from Γ to the zone's boundary. At the charge 0 the same atoms were 1.1 eV lower as another defect, in HSE06, which isn't counted."]}}, "charge_with_the_Fermi_level_at_mid_gap": {"HSE06": "0", "screened hybrid": "0", "r²SCAN+rVV10": "0", "rev-vdW-DF2": "0"}, "charges_stable_within_the_gap": {"HSE06": [1, 0, -1], "screened hybrid": [1, 0, -1]}, "charge_transition_levels": [{"transition": "(+1/0)", "caution": "Some of these results are doubtful; see the notes after them.", "from_the_vacuum_eV": {"HSE06": -5.67, "screened hybrid": -5.67, "r²SCAN+rVV10": -5.62, "rev-vdW-DF2": -5.58, "r²SCAN+rVV10 with spin–orbit coupling": -5.61}, "above_the_valence_band_eV": {"HSE06": 0.47, "screened hybrid": 0.77, "r²SCAN+rVV10": 0.33, "rev-vdW-DF2": 0.28, "r²SCAN+rVV10 with spin–orbit coupling": 0.14}, "below_the_conduction_band_eV": {"HSE06": 1.51, "screened hybrid": 1.71, "r²SCAN+rVV10": 1.25, "rev-vdW-DF2": 1.02, "r²SCAN+rVV10 with spin–orbit coupling": 1.25}, "notes_on_the_results": {"caution": ["At the charge +1 the same atoms were 1.0 eV lower as another defect, in HSE06, which isn't counted. At the charge 0 the same atoms were 1.1 eV lower as another defect, in HSE06, which isn't counted."]}}, {"transition": "(0/-1)", "caution": "Some of these results are doubtful; see the notes after them.", "from_the_vacuum_eV": {"HSE06": -4.66, "screened hybrid": -4.75, "r²SCAN+rVV10": -4.78, "rev-vdW-DF2": -4.86, "r²SCAN+rVV10 with spin–orbit coupling": -4.77}, "above_the_valence_band_eV": {"HSE06": 1.48, "screened hybrid": 1.69, "r²SCAN+rVV10": 1.17, "rev-vdW-DF2": 1.0, "r²SCAN+rVV10 with spin–orbit coupling": 0.98}, "below_the_conduction_band_eV": {"HSE06": 0.5, "screened hybrid": 0.78, "r²SCAN+rVV10": 0.4, "rev-vdW-DF2": 0.3, "r²SCAN+rVV10 with spin–orbit coupling": 0.42}, "notes_on_the_results": {"caution": ["At the charge 0 the same atoms were 1.1 eV lower as another defect, in HSE06, which isn't counted. At the charge -1 the same atoms were 0.6 eV lower as another defect, in r²SCAN+rVV10's rough search, which isn't counted."]}}], "agreement_of_the_methods": "HSE06, r²SCAN+rVV10 and rev-vdW-DF2 agree on the sign of the formation energy from the elements, and span 0.57 eV, or 18% of the largest. HSE06, screened hybrid, r²SCAN+rVV10 and rev-vdW-DF2 agree on its charge at mid-gap. From the vacuum, the 4 functionals' (+1/0) levels span 0.09 eV, or 5% of HSE06's gap. From the vacuum, the 4 functionals' (0/-1) levels span 0.20 eV, or 10% of HSE06's gap.", "states": [{"charge": 1, "method": "HSE06", "net_spin_μB": 1, "structure": "One N lies 0.29 Å outwards and 0.63 Å sideways from a site of Se, with 1 N at 1.13 Å and 1 Pt at 2.15 Å. From it, that site's other neighbours are 2 Pt at 2.98 and 3.04 Å. One N lies 0.29 Å outwards and 0.63 Å sideways from a site of Se, with 1 N at 1.13 Å and 1 Pt at 2.15 Å.", "largest_moments_μB": ["N 0.20", "N 0.20", "Se 0.16", "Se 0.16", "Pt 0.07", "Pt 0.07"], "Bader_charges_e": ["N -0.15", "N -0.15"], "one_electron_levels_in_the_gap_eV": {"HSE06": ["0.22: up, filled, 50% on Se, 33% on N, 18% on Pt", "1.17: up, empty, 56% on Se, 40% on Pt", "1.18: down, empty, 56% on Se, 40% on Pt", "1.32: down, empty, 47% on Se, 27% on N, 27% on Pt"], "r²SCAN+rVV10 with spin–orbit coupling": ["0.03: filled", "0.53: empty", "0.60: empty", "0.64: empty"]}, "charge_correction_eV": 0.72, "nearest_atoms": ["N -0.57 0.00 1.69", "N 0.57 0.00 1.69", "Pt -1.89 0.81 0.21", "Pt 1.89 0.81 0.20", "Pt 0.00 -2.48 0.02", "Se 0.00 1.81 -1.08", "Se 3.79 -0.29 1.39", "Se -3.79 -0.29 1.39", "Se -1.84 -1.30 -1.18", "Se 1.84 -1.30 -1.18", "Se -1.90 2.98 1.43", "Se 1.89 2.98 1.43", "Se 1.84 -3.48 1.34", "Se -1.84 -3.48 1.34"]}, {"charge": 0, "method": "HSE06", "net_spin_μB": 2, "structure": "One N lies 0.33 Å outwards and 0.67 Å sideways from a site of Se, with 1 N at 1.13 Å and 1 Pt at 2.14 Å. From it, that site's other neighbours are 2 Pt at 2.98 and 3.15 Å. One N lies 0.33 Å outwards and 0.67 Å sideways from a site of Se, with 1 N at 1.13 Å and 1 Pt at 2.14 Å. The sheet bends by 0.1 Å across the cell.", "largest_moments_μB": ["Se 0.39", "Pt 0.39", "N 0.21", "N 0.21", "Se 0.16", "Se 0.16", "Pt 0.09"], "Bader_charges_e": ["N -0.14", "N -0.14"], "one_electron_levels_in_the_gap_eV": {"HSE06": ["0.30: up, filled, 48% on Se, 33% on N, 19% on Pt", "0.44: up, filled, 65% on Se, 33% on Pt", "1.39: down, empty, 46% on Se, 28% on Pt, 26% on N", "1.81: down, empty, 55% on Se, 42% on Pt"], "r²SCAN+rVV10 with spin–orbit coupling": ["0.11: filled", "0.43: filled", "0.67: empty", "1.18: empty"]}, "nearest_atoms": ["N -0.57 0.00 1.74", "N 0.57 0.00 1.74", "Pt -1.89 0.75 0.24", "Pt 1.89 0.75 0.24", "Pt 0.00 -2.55 -0.02", "Se 0.00 1.75 -1.04", "Se 1.83 -1.34 -1.15", "Se -1.83 -1.34 -1.15", "Se -1.89 2.93 1.46", "Se 1.89 2.93 1.46", "Se 3.78 -0.37 1.41", "Se -3.79 -0.37 1.41", "Se 1.82 -3.58 1.29", "Se -1.82 -3.58 1.29"], "next_states_found": [{"higher_by_eV": {"HSE06": 0.0}, "net_spin_μB": 0, "structure": "One N lies 0.33 Å outwards and 0.67 Å sideways from a site of Se, with 1 N at 1.13 Å and 1 Pt at 2.14 Å. From it, that site's other neighbours are 2 Pt at 2.98 and 3.15 Å. One N lies 0.33 Å outwards and 0.67 Å sideways from a site of Se, with 1 N at 1.13 Å and 1 Pt at 2.14 Å. The sheet bends by 0.1 Å across the cell. Its moments are opposed (a broken-symmetry state), so this isn't a true gap between multiplets."}, {"higher_by_eV": {"HSE06": 0.23}, "net_spin_μB": 0, "structure": "One N lies 0.59 Å sideways from a site of Se, with 1 N at 1.17 Å and 1 Pt at 2.09 Å. From it, that site's other neighbours are 2 Pt at 2.65 and 2.96 Å. One N lies 0.59 Å sideways from a site of Se, with 1 N at 1.17 Å and 1 Pt at 2.09 Å."}]}, {"charge": -1, "method": "HSE06", "net_spin_μB": 1, "structure": "One N lies 0.29 Å outwards and 0.66 Å sideways from a site of Se, with 1 N at 1.15 Å and 1 Pt at 2.10 Å. From it, that site's other neighbours are 2 Pt at 2.95 and 3.11 Å. One N lies 0.29 Å outwards and 0.66 Å sideways from a site of Se, with 1 N at 1.15 Å and 1 Pt at 2.10 Å.", "largest_moments_μB": ["Pt 0.40", "Se 0.38"], "Bader_charges_e": ["N -0.20", "N -0.20"], "one_electron_levels_in_the_gap_eV": {"HSE06": ["0.50: up, filled, 64% on Se, 34% on Pt", "0.86: up, filled, 48% on Se, 29% on N, 23% on Pt", "0.87: down, filled, 48% on Se, 29% on N, 23% on Pt", "1.88: down, empty, 55% on Se, 42% on Pt"], "r²SCAN+rVV10 with spin–orbit coupling": ["0.49: filled", "0.61 (×2): filled", "1.27: empty"]}, "charge_correction_eV": 0.75, "nearest_atoms": ["N -0.58 0.00 1.66", "N 0.58 0.00 1.66", "Pt -1.85 0.77 0.18", "Pt 1.85 0.77 0.18", "Pt 0.00 -2.54 -0.03", "Se 0.00 1.78 -1.10", "Se 3.76 -0.33 1.37", "Se -3.76 -0.33 1.37", "Se -1.88 2.94 1.40", "Se 1.88 2.94 1.40", "Se 1.82 -1.33 -1.18", "Se -1.82 -1.33 -1.18", "Se 1.83 -3.55 1.28", "Se -1.83 -3.55 1.28"]}], "lowest_neutral_shapes_of_the_search": [{"method": "r²SCAN+rVV10, roughly, in the small cell", "above_the_lowest_eV": 0.0, "net_spin_μB": 2, "structure": "One N lies 0.29 Å outwards and 0.68 Å sideways from a site of Se, with 1 N at 1.14 Å and 1 Pt at 2.13 Å. From it, that site's other neighbours are 2 Pt at 2.98 and 3.12 Å. One N lies 0.28 Å outwards and 0.65 Å sideways from a site of Se, with 1 N at 1.14 Å and 1 Pt at 2.14 Å."}, {"method": "r²SCAN+rVV10, roughly, in the small cell", "above_the_lowest_eV": 0.05, "net_spin_μB": 0, "structure": "One N lies 0.61 Å sideways from a site of Se, with 1 N at 1.17 Å and 1 Pt at 2.09 Å. From it, that site's other neighbours are 2 Pt at 2.69 and 2.97 Å. One N lies 0.57 Å sideways from a site of Se, with 1 N at 1.17 Å and 1 Pt at 2.10 Å."}], "the_same_neutral_atoms_as_another_defect": {"lower_by_eV": {"HSE06": 1.1, "r²SCAN+rVV10": 0.8}, "method": "HSE06", "net_spin_μB": 0, "structure": "One N lies 2.95 Å beyond the sheet's outer plane of atoms, in line with a site of Se along the normal, with 1 N at 1.09 Å. One N lies 3.36 Å beyond the sheet's outer plane of atoms, leaning from its nearest atom, with 1 N at 1.09 Å. A site of Se is empty, and around it Pt–Pt is 3.59 Å, against 3.69 Å in the perfect sheet. No covalent bond's length joins the N₂ to the sheet."}, "run_times": ["r²SCAN+rVV10 single point in our DFT code (36 atoms): 16 s on 4 vCPUs (AMD EPYC).", "r²SCAN+rVV10 rough relaxations of the search, up to eight in turn, in our DFT code, 17 runs (37 atoms): 65 to 2,061 s each on 4 vCPUs (AMD EPYC 9755).", "relaxations with a learned potential, and not DFT (37 atoms): 11 s on one shared H100.", "r²SCAN+rVV10 single point in our DFT code, 7 runs (75 to 76 atoms): 33 to 154 s each on 16 vCPUs (AMD EPYC, AMD EPYC 9755).", "r²SCAN+rVV10 relaxation in our DFT code, 13 runs (76 atoms): 122 to 840 s each on 16 vCPUs (AMD EPYC 9755).", "HSE06 single point in our DFT code (75 atoms): 195 s on 16 vCPUs (AMD EPYC).", "HSE06 relaxation in our DFT code, 14 runs (76 atoms): 14 to 44 s each on one H100.", "r²SCAN+rVV10 search for a lower electronic state in our DFT code, 7 runs (76 atoms): 264 to 658 s each on 16 vCPUs (AMD EPYC 9755, Intel Xeon 6975P-C).", "HSE06 search for a lower electronic state in our DFT code, 6 runs (76 atoms): 35 to 50 s each on one H100.", "screened hybrid single point in our DFT code (75 atoms): 23 s on one H200.", "screened hybrid single point with a search for a lower electronic state in our DFT code, 5 runs (76 atoms): 42 to 85 s each on one H100.", "rev-vdW-DF2 single point in our DFT code (75 atoms): 33 s on 16 vCPUs (AMD EPYC).", "rev-vdW-DF2 relaxation with a search for a lower electronic state in our DFT code, 5 runs (76 atoms): 132 to 424 s each on 16 vCPUs (AMD EPYC 9755, Intel Xeon 6975P-C, Intel Xeon Platinum 8488C).", "r²SCAN+rVV10 spin–orbit single point in our DFT code (75 atoms): 12 s on one H100.", "r²SCAN+rVV10 spin–orbit single point with a search for a lower electronic state in our DFT code, 5 runs (76 atoms): 19 to 43 s each on one H100."]}